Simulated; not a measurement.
{"material": "amorphous SiO₂/largely crystalline HfO₂ with an oxide layer of 50% Ga and 50% Gd", "family": "dipole layers between amorphous silica and largely crystalline hafnia", "design": {"dopant": "Ga", "codopant": "Gd", "share": 50}, "added_cations_1e14_per_cm2": {"Ga": 3.63, "Gd": 3.63}, "method": "Learned potentials made this structure. NEP89 quenched the two films, and PET-MAD relaxed them, and then, with every mass set to 25 u, melted the middle of the stack at 5000 K, held it at 3200 K for 4.5 ps, cooled it to 1400 K in 9 ps and then to 100 K, and relaxed it. r²SCAN in VASP at 420 eV (PAW, Γ point, dipole correction) then relaxed it for up to 12 steps, towards 0.12 eV/Å. Atoms tagged 0 stayed where the potentials put them, and those tagged 2 moved as one body. A threshold shift is the vacuum step of a blank, which is the same stack with a layer of HfO₂, less this stack's. The learned potential is poor for open 4f shells, so it melted Y in place of Gd, and only the DFT relaxation tells the two apart. There Gd is trivalent, with its 4f electrons held in the core, so their levels are left out of the gap. Our DFT code has no PAW file of Eu, Gd or Yb with 4f in the core, so VASP calculated these cells. The undoped ones are our DFT code's.", "check_against_measurements": "This method missed its check: for six elements, differences between mean shifts were 0.32 V off, where 0.25 was allowed and predicting no change gives 0.44. That supports a large change's direction, and not its size. The other quantities are unchecked. No measured shift was compared for Ga. Measured with Gd alone, in other stacks: about −0.35 V from a cap of unknown dose, though +0.11 V without the gate's silicon overlayer (Caraveo-Frescas et al., Applied Physics Letters, 2012).", "limits": "There is no silicon channel, gate metal or fixed charge, and the layer was put at the interface by hand. The potentials have no explicit long-range electrostatics. PET-MAD's energies favour large dipoles more than r²SCAN's do, so it probably exaggerates differences between layers. The slab's free faces can set its gap. The melt's height is fixed by an assumed volume for each oxide, which the added thickness mostly repeats.", "note": "This is one small glass. Its step scatters from glass to glass by 0.6 to 1.2 V, depending on the layer, so only the mean of many is a prediction. A state's shares are of its weight inside VASP's PAW spheres, and another division would give other shares.", "zero_of_the_shifts": "The blank only adds HfO₂ to HfO₂, which should shift nothing, yet its vacuum step lies 0.26 ± 0.05 V from that of the stack with no layer, for an unknown cause. So the zero of these shifts is unsure by about that much, and those from the blank were mostly more negative than the measured ones. This layer's mean shift is negative from the blank and positive from the stack with no layer, so the calculation doesn't show which way it moves a threshold.", "threshold_shift_of_all_cells_V": {"mean": -0.247, "standard_error": 0.072, "cells": 127, "mean_from_the_stack_with_no_layer": 0.017}, "r2SCAN": {"vacuum_step_hafnia_less_silica_eV": -1.147, "slab_gap_eV": 4.128, "highest_filled_state_shares": {"Si": 0.0, "O": 0.91, "Hf": 0.06, "Gd": 0.0, "Ga": 0.03}, "lowest_empty_state_shares": {"Si": 0.01, "O": 0.3, "Hf": 0.27, "Gd": 0.21, "Ga": 0.2}, "threshold_shift_V": -0.637, "largest_force_left_eV_per_angstrom": 0.336, "dopants": {"Ga": {"effective_coordination_number": 4.06, "oxygen_bond_angstrom": 1.879, "share_of_its_oxygens_on_Si": 0.4, "share_of_its_oxygens_on_Hf": 0.53}, "Gd": {"effective_coordination_number": 4.96, "oxygen_bond_angstrom": 2.293, "share_of_its_oxygens_on_Si": 0.47, "share_of_its_oxygens_on_Hf": 0.58}}, "Si_O_Si_bridges": 41, "oxygens_on_one_Si": 14, "O_O_bonds": 0}, "structure_from_the_learned_potentials": {"cell_angstrom": [10.5, 10.5, 29.0], "elements": "Si Si Si O O Si O Si O O O O O Si O Si O Si O O O Si O O Si O O O O O Si Si Si O Si Si O Si O O O O Si O Si O O O O O Si Si O O O Si Si O O O Si O O Si O O O O O O O O O O Hf O Hf Hf Hf O O Hf O O O O O O Hf Hf O Hf Hf O O Hf Hf O O Hf Hf Hf O O O Hf O Hf O Hf Hf O O O O O Hf O O Hf O O O O O O O O O O Hf O O O O O Hf O O Hf O O O Hf O O O O Gd O Gd Ga Ga O O O Gd O Ga O Ga O Gd O", "tags": "01111111100001010101110111110010001100111110011111000000000100001001011121112222112112211221212212122121211122121112112211112121121122212122222111111111111111111111", "positions_angstrom": [[6.223, 4.49, 6.56], [6.186, 4.504, 9.66], [8.327, 2.556, 10.694], [3.871, 6.787, 14.008], [4.866, 4.645, 12.741], [1.116, 5.246, 11.282], [0.829, 4.946, 9.671], [3.462, 5.463, 13.226], [2.624, 5.555, 11.798], [4.187, 0.811, 5.909], [7.568, 8.087, 6.011], [6.368, 3.982, 8.088], [7.666, 4.291, 5.812], [4.01, 9.361, 11.114], [9.73, 7.758, 7.492], [1.045, 9.567, 10.539], [4.166, 2.169, 8.104], [0.604, 8.666, 15.184], [9.373, 4.705, 7.746], [0.521, 3.9, 11.952], [3.207, 0.917, 13.662], [2.845, 0.294, 15.142], [4.89, 8.663, 6.364], [1.041, 0.634, 11.019], [10.007, 3.261, 13.012], [6.311, 6.091, 10.18], [9.34, 4.412, 13.965], [6.762, 9.097, 10.533], [3.679, 10.112, 8.203], [10.27, 10.38, 7.22], [7.279, 10.279, 9.491], [9.988, 9.17, 8.234], [6.169, 7.696, 6.82], [6.127, 0.39, 8.385], [6.038, 7.713, 9.966], [4.522, 3.286, 11.753], [9.416, 6.224, 5.463], [9.2, 7.764, 5.958], [9.547, 2.976, 9.758], [2.994, 2.822, 11.762], [4.734, 9.513, 12.522], [8.368, 7.063, 12.5], [9.846, 7.722, 12.364], [8.571, 9.499, 8.911], [10.389, 3.931, 8.759], [2.427, 9.016, 11.159], [7.722, 1.118, 10.306], [7.341, 3.861, 10.617], [0.281, 6.473, 11.911], [4.06, 10.319, 16.072], [9.216, 4.729, 6.116], [3.746, 9.859, 6.583], [6.428, 7.874, 8.444], [5.076, 3.48, 5.954], [2.205, 9.547, 6.042], [0.645, 10.102, 5.887], [0.906, 2.618, 6.217], [0.977, 9.071, 8.854], [0.717, 1.18, 5.415], [4.829, 3.854, 10.241], [3.995, 2.358, 6.483], [5.842, 6.102, 6.522], [2.51, 2.918, 6.091], [4.596, 0.791, 8.866], [4.321, 0.379, 10.416], [0.59, 2.769, 7.837], [10.373, 3.712, 5.54], [10.227, 8.86, 11.252], [10.183, 8.895, 5.192], [0.415, 2.089, 13.691], [7.453, 6.026, 15.3], [4.512, 8.009, 10.339], [9.768, 4.554, 21.986], [5.262, 7.991, 17.015], [2.911, 3.408, 15.88], [2.862, 3.515, 17.985], [1.019, 0.419, 22.279], [6.268, 8.327, 23.376], [2.764, 3.081, 23.379], [6.268, 9.801, 21.987], [9.485, 3.723, 18.293], [9.629, 2.062, 19.728], [6.267, 1.829, 21.794], [1.0, 0.633, 20.16], [2.601, 6.04, 18.118], [4.516, 1.784, 23.752], [1.017, 1.789, 23.752], [4.547, 0.587, 20.079], [6.3, 1.83, 19.671], [9.767, 3.083, 23.379], [2.769, 9.804, 21.993], [9.628, 7.253, 19.664], [6.264, 3.08, 23.378], [4.51, 3.121, 19.904], [1.017, 7.037, 23.752], [9.77, 8.332, 23.38], [4.422, 9.882, 18.104], [2.768, 1.831, 21.793], [6.316, 0.563, 14.543], [4.517, 0.417, 22.278], [4.515, 5.666, 22.272], [6.323, 1.654, 16.115], [6.27, 7.078, 21.79], [4.512, 5.916, 20.054], [8.013, 1.784, 23.75], [1.013, 10.063, 18.326], [7.973, 8.32, 19.349], [2.785, 2.038, 19.714], [8.018, 7.034, 23.745], [1.016, 5.67, 22.276], [6.312, 7.334, 19.698], [1.013, 4.231, 23.805], [2.748, 0.648, 18.257], [0.781, 4.104, 16.388], [2.644, 8.671, 17.9], [4.516, 4.225, 23.8], [0.939, 4.673, 18.46], [1.0, 5.953, 20.138], [9.773, 1.833, 21.795], [2.768, 8.33, 23.378], [0.776, 8.477, 19.57], [8.737, 2.581, 12.259], [9.966, 6.23, 17.954], [8.037, 0.705, 20.144], [8.015, 4.227, 23.801], [8.067, 5.869, 20.168], [9.77, 9.804, 21.992], [4.51, 5.339, 16.494], [7.879, 3.138, 20.139], [6.266, 4.551, 21.986], [2.675, 7.362, 19.59], [10.154, 1.073, 18.019], [4.519, 7.032, 23.745], [2.766, 7.081, 21.792], [9.778, 7.083, 21.793], [4.589, 8.432, 19.613], [8.016, 5.666, 22.274], [6.531, 5.87, 18.224], [2.764, 4.553, 21.99], [8.017, 0.416, 22.279], [4.519, 9.474, 23.803], [8.016, 9.476, 23.804], [1.02, 9.479, 23.809], [4.627, 4.594, 18.491], [1.98, 1.536, 15.816], [5.561, 2.179, 12.27], [8.107, 2.41, 15.899], [0.992, 7.144, 15.639], [9.815, 5.724, 15.788], [10.175, 8.389, 13.858], [3.271, 7.264, 16.079], [7.823, 4.447, 18.845], [6.1, 6.431, 16.458], [4.687, 2.691, 15.729], [0.065, 9.542, 16.436], [6.053, 0.641, 17.898], [7.348, 5.364, 13.202], [1.031, 3.167, 19.791], [1.846, 1.577, 12.401], [2.647, 4.492, 14.26], [5.175, 0.64, 13.172], [6.31, 3.358, 18.13], [10.143, 2.072, 16.102], [2.019, 9.403, 14.804]]}, "structure_after_r2SCAN": {"cell_angstrom": [10.5, 10.5, 29.0], "elements": "Si Si Si O O Si O Si O O O O O Si O Si O Si O O O Si O O Si O O O O O Si Si Si O Si Si O Si O O O O Si O Si O O O O O Si Si O O O Si Si O O O Si O O Si O O O O O O O O O O Hf O Hf Hf Hf O O Hf O O O O O O Hf Hf O Hf Hf O O Hf Hf O O Hf Hf Hf O O O Hf O Hf O Hf Hf O O O O O Hf O O Hf O O O O O O O O O O Hf O O O O O Hf O O Hf O O O Hf O O O O Gd O Gd Ga Ga O O O Gd O Ga O Ga O Gd O", "tags": "01111111100001010101110111110010001100111110011111000000000100001001011121112222112112211221212212122121211122121112112211112121121122212122222111111111111111111111", "positions_angstrom": [[6.223, 4.49, 6.56], [6.163, 4.452, 9.653], [8.31, 2.509, 10.651], [3.949, 6.639, 13.904], [4.835, 4.508, 12.646], [1.108, 5.219, 11.212], [0.845, 4.952, 9.606], [3.449, 5.348, 13.116], [2.618, 5.529, 11.705], [4.187, 0.811, 5.909], [7.568, 8.087, 6.011], [6.368, 3.982, 8.088], [7.666, 4.291, 5.812], [3.961, 9.294, 11.051], [9.73, 7.758, 7.492], [1.005, 9.523, 10.516], [4.166, 2.169, 8.104], [0.404, 8.442, 14.898], [9.373, 4.705, 7.746], [0.518, 3.855, 11.841], [3.145, 0.74, 13.546], [2.608, -0.004, 14.923], [4.89, 8.663, 6.364], [0.971, 0.589, 10.955], [10.004, 3.198, 12.888], [6.22, 6.036, 10.165], [9.265, 4.36, 13.747], [6.728, 9.072, 10.523], [3.679, 10.112, 8.203], [10.27, 10.38, 7.22], [7.258, 10.246, 9.478], [9.988, 9.17, 8.234], [6.169, 7.696, 6.82], [6.127, 0.39, 8.385], [6.011, 7.682, 9.954], [4.509, 3.128, 11.703], [9.416, 6.224, 5.463], [9.2, 7.764, 5.958], [9.504, 2.988, 9.719], [2.972, 2.726, 11.697], [4.704, 9.334, 12.454], [8.209, 6.93, 12.09], [9.675, 7.596, 12.166], [8.571, 9.499, 8.911], [10.389, 3.931, 8.759], [2.382, 8.971, 11.132], [7.677, 1.102, 10.261], [7.326, 3.843, 10.651], [0.233, 6.415, 11.829], [3.628, 9.637, 15.844], [9.216, 4.729, 6.116], [3.746, 9.859, 6.583], [6.428, 7.874, 8.444], [5.076, 3.48, 5.954], [2.205, 9.547, 6.042], [0.645, 10.102, 5.887], [0.906, 2.618, 6.217], [0.977, 9.071, 8.854], [0.717, 1.18, 5.415], [4.852, 3.699, 10.203], [3.995, 2.358, 6.483], [5.842, 6.102, 6.522], [2.51, 2.918, 6.091], [4.596, 0.791, 8.866], [4.294, 0.339, 10.407], [0.59, 2.769, 7.837], [10.373, 3.712, 5.54], [10.172, 8.806, 11.193], [10.183, 8.895, 5.192], [0.418, 2.062, 13.604], [7.31, 5.84, 15.057], [4.463, 7.971, 10.229], [9.546, 4.033, 21.684], [5.196, 7.525, 17.163], [2.728, 3.135, 15.642], [2.679, 3.156, 17.741], [0.797, -0.102, 21.977], [6.046, 7.806, 23.074], [2.542, 2.56, 23.076], [6.046, 9.28, 21.685], [9.358, 3.241, 17.996], [9.452, 1.595, 19.458], [6.046, 1.308, 21.492], [0.77, 0.18, 19.892], [2.294, 5.7, 17.823], [4.294, 1.263, 23.449], [0.796, 1.268, 23.45], [4.344, 0.108, 19.809], [6.129, 1.331, 19.413], [9.546, 2.562, 23.077], [2.547, 9.283, 21.691], [9.362, 6.814, 19.423], [6.043, 2.558, 23.076], [4.339, 2.63, 19.613], [0.796, 6.516, 23.45], [9.549, 7.811, 23.078], [4.192, 9.463, 17.967], [2.546, 1.31, 21.491], [6.156, 0.228, 14.539], [4.296, -0.104, 21.976], [4.294, 5.145, 21.97], [6.18, 1.428, 16.015], [6.049, 6.556, 21.487], [4.339, 5.416, 19.72], [7.792, 1.263, 23.448], [0.807, 9.627, 18.104], [7.707, 7.834, 19.116], [2.575, 1.625, 19.444], [7.797, 6.513, 23.443], [0.795, 5.15, 21.974], [6.002, 6.88, 19.331], [0.792, 3.71, 23.503], [2.532, 0.25, 18.015], [0.647, 3.884, 16.125], [2.441, 8.286, 17.77], [4.294, 3.704, 23.498], [0.757, 4.281, 18.208], [0.785, 5.486, 19.882], [9.552, 1.312, 21.493], [2.547, 7.809, 23.076], [0.521, 8.016, 19.318], [8.768, 2.433, 12.182], [9.75, 5.814, 17.738], [7.827, 0.219, 19.852], [7.794, 3.706, 23.499], [7.898, 5.366, 19.892], [9.548, 9.283, 21.69], [4.338, 4.989, 16.303], [7.699, 2.653, 19.826], [6.045, 4.03, 21.684], [2.399, 6.932, 19.354], [9.94, 0.634, 17.759], [4.297, 6.511, 23.443], [2.545, 6.56, 21.49], [9.557, 6.562, 21.49], [4.301, 7.998, 19.479], [7.795, 5.145, 21.972], [6.4, 5.322, 17.944], [2.543, 4.032, 21.688], [7.796, -0.105, 21.977], [4.298, 8.953, 23.501], [7.794, 8.955, 23.502], [0.798, 8.958, 23.506], [4.508, 4.082, 18.214], [1.85, 1.262, 15.662], [5.535, 2.037, 12.274], [7.917, 2.217, 15.663], [0.96, 6.94, 15.244], [9.679, 5.619, 15.555], [9.8, 8.093, 13.747], [3.119, 6.958, 15.948], [7.703, 3.992, 18.542], [5.949, 6.042, 16.241], [4.493, 2.365, 15.591], [-0.091, 9.104, 16.28], [5.804, 0.215, 17.64], [7.223, 5.224, 12.928], [0.84, 2.715, 19.498], [1.812, 1.485, 12.326], [2.594, 4.381, 14.111], [5.107, 0.458, 13.124], [6.157, 2.844, 17.846], [9.96, 1.868, 15.933], [1.543, 9.414, 14.296]]}, "run_times": ["melt and quench of 2 cells with the learned potential PET-MAD, 64 runs (164 atoms): 2,057 to 6,006 s each on 4 vCPUs (AMD EPYC, Intel Xeon).", "r²SCAN relaxation in VASP, 128 runs (164 atoms): 803 to 10,857 s each on 16 vCPUs (AMD EPYC, Intel Xeon).", "HSE06 single point in VASP, 4 runs (164 atoms): 1,574 to 2,315 s each on 16 vCPUs (AMD EPYC, Intel Xeon)."]}